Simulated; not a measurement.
{"formula": "MgMnV(PO4)2F2", "space_group": "P-1", "property": "surface energy and work function", "of": {"face": "(0 1 -1)", "terminations": ["O, with Mg at 0.18 Å and F at 0.65 Å beneath it as cut", "O, with F at 0.65 Å beneath it as cut"]}, "method": {"name": "r²SCAN on a slab", "program": "dft", "known_error": "In our r²SCAN tests on four faces of Fe and Ni, work functions were 0.25 to 1.0 eV too low, and Fe's mean surface energy matched measurement; other magnets' are untested."}, "notes": ["The slab was started in the crystal's magnetic order, and no other was tried at the face.", "The surface stress is rough: in our test on one face of a metal, it went from 0.8 to 1.9 N/m with the mesh and the thickness.", "The moments are sizes, for each element's outermost atoms, however deep those lie. Each is within a sphere whose radius is about 0.4 of its atom's shortest bond, so a change in that bond at the face changes the value by that alone.", "The cut isn't flat, but goes round some atoms.", "The cut breaks 3.9 Mg–O (2.03 to 2.05 Å), 3.9 Mn–F (2.18 Å), 3.9 V–O (1.97 Å) and 1.9 Mg–F (1.99 Å) bonds per nm², for the two new faces together.", "The slab's two sides differ, so its energy and stress are their means, and any pair of numbers is in the order of the terminations.", "In r²SCAN+U (U = 1.7 eV on Mn and 1 eV on V) the crystal has a gap of 0.45 eV. Here it's relaxed and cut without the U, which our slabs keep only for closed shells, or for magnets with a clear gap. The slab's d or f electrons may still have settled in other orbitals than the crystal's, which isn't checked directly.", "The slab's atoms weren't shaken in DFT, so any distortion that orders the orbitals at the face may have been missed. In our tests with a U on six faces whose ions have a choice of orbitals, shaking lowered two surface energies, by 12 and 23%.", "The slab is bare and stoichiometric. A learned potential (PET-OMat) chose its cut and starting positions, from which r²SCAN relaxed it, with its middle held. A reconstruction may have been missed, and no other thickness was tried.", "The remaining notes are on the crystal's structure and ground state.", "Without a U, r²SCAN can turn an insulating oxide or halide with moments into a metal.", "r²SCAN can give a metal moments that are too large, or that the real one lacks, and can choose the wrong order."], "caution": "Some of these results are doubtful; see the notes after them.", "structure": {"cell": {"a": 5.114, "b": 5.394, "c": 7.205, "alpha": 70.27, "beta": 71.11, "gamma": 90.31}, "sites": [["Mg", "1a", 0, 0, 0], ["Mn", "1c", 0, 0.5, 0], ["V", "1f", 0.5, 0, 0.5], ["P", "2i", 0.3901, 0.6138, 0.2505], ["O", "2i", 0.1875, 0.6837, 0.126], ["O", "2i", 0.306, 0.3023, 0.9109], ["O", "2i", 0.3411, 0.3176, 0.3714], ["O", "2i", 0.3439, 0.7868, 0.385], ["F", "2i", 0.1546, 0.8904, 0.7527]], "relaxed_in": "r²SCAN", "starting_structure": "a calculated one from the Materials Project", "slab": {"atoms": 60, "thickness_A": 13.6, "surface_cell": {"a": 5.11, "b": 10.36, "gamma": 102.9}}}, "values": {"mean_surface_energy_J_per_m2": 0.77, "work_function_eV": [5.65, 7.36], "mean_tensile_surface_stress_averaged_over_directions_N_per_m": 0.6, "outer_atoms_move_out_from_slab_middle_A": [{"O": -0.23}, {"O": 0.0}], "moment_within_spheres_of_topmost_atoms_μB": [{"V": 1.46, "Mn": 4.14}, {"V": 0.72, "Mn": 3.23}], "their_moment_within_spheres_in_the_crystal_μB": [{"V": 1.32, "Mn": 3.59}, {"V": 1.32, "Mn": 3.59}]}, "ground_state": {"method": "r²SCAN", "program": "dft", "energy_above_hull_meV_per_atom": 44, "magnetic_order": "antiferromagnetic", "kind_of_order_is_decided_in_this_method": false}, "notes_on_the_results": {"notes": ["Relaxing moves Mg atoms by up to 2.0 Å, so the values are of a face that has rearranged, and may no longer end as it was cut.", "Another cut of this face gives 0.86 J/m², as the mean of its two sides.", "The remaining notes are on the crystal's structure and ground state.", "Learned potentials relaxed some other structures of this formula and put them higher, and DFT didn't calculate them, so one may still be lower.", "The magnetic order is undecided, since the lowest states are too close to rank with confidence.", "The ground state's Fermi level lies about 0.4 eV above a gap of about 1.0 eV, with 4 electrons between them for every 30 atoms, and about 0.4 eV below a gap of about 0.5 eV, with 2 holes between them for every 30 atoms."]}, "run_times": {"this_property": ["The learned potential PET-OMat, first guess at the structure, which DFT may not use (30 atoms): 10 s on 4 vCPUs (AMD EPYC).", "The learned potential PET-OMat, screening and relaxations of candidate slabs, 4 runs: from 2.2 min (at most 96 atoms, 1 face) to 11 min (at most 190 atoms, 8 faces) on 16 vCPUs, summing to 28 min.", "r²SCAN relaxation in a fixed cell, 6 runs (spin-polarised, cell with vacuum): from 4.0 min (60 atoms, 32 k-points, 11 steps) to 12 min (90 atoms, 24 k-points, 11 steps) on 16 vCPUs, summing to 41 min.", "r²SCAN single point, 9 runs (spin-polarised): from 3.4 min (30 atoms, 660 k-points) to 14 min (60 atoms, 66 k-points, cell with vacuum) on 16 vCPUs, summing to 66 min.", "Together these used 36 vCPU-hours.", "These runs were for 6 cuts of its faces together."]}}